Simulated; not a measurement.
{"formula": "Y5Ir4Cu", "space_group": "P4/mmm", "property": "plasma frequency and Fermi velocity", "method": {"name": "r²SCAN", "program": "The DFT code and BoltzTraP2 26.3.1", "known_error": "In our tests on 28 metals, its plasma frequencies missed the measured ones by 13% in the median and were mostly too high, most of all in the magnets Fe and FeSn, at 1.7 and 2.6 times the measured."}, "notes": ["BoltzTraP2 interpolated the bands from 275 irreducible k-points. The sums over the Fermi surface are at 300 K, without spin–orbit coupling. The plasma frequency is Drude's, unscreened. All electrons are taken to have one mean free path λ, which isn't calculated. Correlations that make electrons heavier are left out.", "These are the figures of the magnetic order that is given, and can change much with that order."], "caution": "The crystal's structure or ground state is in some doubt; see the notes after the results.", "values": {"plasma_frequency_eV": 3.52, "rms_fermi_velocity_1e5_m_per_s": 5.14, "resistivity_times_mean_free_path_1e-16_ohm_m2": 22.8, "lowest_plasma_frequency_eV": 3.45, "highest_plasma_frequency_eV": 3.66, "resistivity_times_mean_free_path_along_best_axis_1e-16_ohm_m2": 21.7, "resistivity_times_mean_free_path_along_worst_axis_1e-16_ohm_m2": 25.2}, "structure": {"cell": {"a": 3.399, "c": 17.459}, "sites": [["Y", "1a", 0, 0, 0], ["Y", "2g", 0, 0, 0.1978], ["Y", "2g", 0, 0, 0.3949], ["Ir", "2h", 0.5, 0.5, 0.0993], ["Ir", "2h", 0.5, 0.5, 0.2989], ["Cu", "1d", 0.5, 0.5, 0.5]], "relaxed_in": "r²SCAN", "starting_structure": "a calculated one from the Alexandria database"}, "ground_state": {"method": "r²SCAN", "program": "dft", "energy_above_hull_meV_per_atom": 30, "magnetic_order": "antiferromagnetic", "kind_of_order_is_decided_in_this_method": false}, "notes_on_the_results": {"notes": ["The plasma frequency is 3.45 eV in the ab plane and 3.66 along c, with a root mean square of 3.52. On their own k-mesh, these sums have 0.36 states per eV and atom at the Fermi level.", "The resistivity times λ is 21.7 × 10⁻¹⁶ Ω m² in the ab plane and 25.2 along c, with a harmonic mean of 22.8.", "The remaining notes are on the crystal's structure and ground state.", "The magnetic order is undecided, since the lowest states are too close to rank with confidence. DFT often gives a metal weak moments that the real one lacks, so this one's may not be real."]}, "run_times": {"this_property": ["r²SCAN single point with band energies, 5 runs (10 atoms, 400 k-points, spin-polarised): from 14 s (bands at 56 k-points) to 98 s (bands at 320 k-points) on 16 vCPUs, summing to 3.4 min.", "BoltzTraP2, band interpolation and Boltzmann transport, 3 runs (10 atoms): from 17 s (28 bands, 56 irreducible k-points) to 20 s (28 bands, 126 irreducible k-points) on 4 vCPUs (Intel Xeon), summing to 54 s.", "Together these used 57 vCPU-minutes."]}}